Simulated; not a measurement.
{"formula": "BaZrV2O8", "space_group": "P-3m1", "property": "phonon spectrum", "method": {"name": "harmonic phonons by finite displacements in r²SCAN", "program": "Our DFT code for the forces and phonopy 4.13 for the interpolation, with our own scripts for the force constants and sums", "known_error": "In our tests of r²SCAN, 11 of 136 crystals with a measured structure had an imaginary mode, and in 7 crystals whose lowest mode was at 20i to 73i cm⁻¹, VASP's lay within 9 cm⁻¹ of it."}, "notes": ["The force constants are from frozen waves at 4 distinct wavevectors, on a superlattice that is at least 11 Å across.", "The LO–TO splitting is from Born charges and ε∞ found by perturbation theory in our DFT code with r²SCAN.", "The optical frequencies at Γ are without the shift of the longitudinal modes.", "The zone's boundary is listed only where a wave doubles the cell.", "The dispersion's lines are in the reciprocal axes of the conventional cell, and run from Γ up to the wave that doubles the primitive cell. A point with * is interpolated, which is least sure for the lowest branches, and can make a real mode imaginary. At ζ = 0 the longitudinal modes have their shift for that direction.", "A negative frequency is an imaginary one.", "The remaining notes are on the crystal's structure and ground state.", "In our tests on thirteen oxides of pentavalent V, the gap in r²SCAN was from 13% narrower than the measured one to 30% wider, and more often wider."], "caution": "Some of these results are doubtful; see the notes after them.", "structure": {"cell": {"a": 5.627, "c": 7.311}, "sites": [["Ba", "1a", 0, 0, 0], ["Zr", "1b", 0, 0, 0.5], ["V", "2d", "1/3", "2/3", 0.2462], ["O", "2d", "1/3", "2/3", 0.0217], ["O", "6i", 0.1648, 0.8352, 0.3196]], "relaxed_in": "r²SCAN", "starting_structure": "a calculated one, made by putting other elements into a structure from the Materials Project or the Crystallography Open Database and relaxing it with the learned potential PET-OMat"}, "values": {"has_imaginary_modes": true, "most_imaginary_frequency_cm-1": -40, "most_imaginary_at": "A", "highest_frequency_cm-1": 1006, "optical_frequencies_at_gamma_cm-1": [20, 20, 42, 91, 99, 99, 133, 141, 141, 190, 190, 217, 217, 217, 293, 304, 304, 346, 346, 372, 395, 407, 407, 420, 420, 732, 732, 759, 759, 865, 955, 955, 980], "highest_longitudinal_frequency_at_gamma_cm-1": 988, "frequencies_at_zone_boundary_cm-1": {"A": [-40, -40, 43, 55, 55, 90, 92, 101, 101, 129, 150, 150, 163, 163, 223, 232, 232, 300, 304, 304, 346, 346, 388, 411, 411, 416, 416, 436, 734, 734, 758, 758, 942, 963, 970, 991], "L": [-39, 39, 60, 85, 96, 112, 114, 129, 164, 176, 182, 184, 184, 211, 226, 231, 243, 267, 267, 293, 299, 340, 348, 363, 399, 420, 420, 446, 739, 764, 799, 869, 892, 948, 955, 997], "M": [-10, 14, 47, 60, 79, 118, 124, 143, 146, 170, 176, 178, 192, 227, 233, 233, 234, 269, 271, 291, 299, 328, 352, 376, 408, 410, 411, 457, 738, 764, 787, 883, 894, 949, 950, 1006]}, "dispersion_cm-1": {"(ζ, 0, 0)": {"ζ = 0": [0, 0, 0, 20, 29, 42, 91, 99, 99, 133, 141, 142, 190, 190, 217, 217, 283, 293, 304, 321, 346, 346, 372, 395, 407, 420, 420, 420, 732, 759, 759, 865, 947, 955, 955, 980], "ζ = 1/4*": [15, 32, 41, 47, 75, 95, 121, 128, 129, 132, 161, 171, 182, 182, 199, 226, 275, 290, 290, 309, 327, 338, 357, 379, 408, 414, 414, 444, 736, 762, 775, 871, 918, 952, 953, 998], "ζ = 1/2": [-10, 14, 47, 60, 79, 118, 124, 143, 146, 170, 176, 178, 192, 227, 233, 233, 234, 269, 271, 291, 299, 328, 352, 376, 408, 410, 411, 457, 738, 764, 787, 883, 894, 949, 950, 1006]}, "(ζ, ζ, 0)": {"ζ = 0": [0, 0, 0, 20, 29, 42, 91, 99, 99, 133, 141, 142, 190, 190, 217, 217, 283, 293, 304, 321, 346, 346, 372, 395, 407, 420, 420, 420, 732, 759, 759, 865, 947, 955, 955, 980], "ζ = 1/3*": [-28, 23, 23, 110, 110, 114, 136, 148, 148, 181, 185, 185, 200, 202, 202, 243, 249, 249, 278, 301, 301, 321, 351, 351, 398, 418, 418, 460, 755, 755, 788, 888, 888, 949, 949, 1002], "ζ = 1/2": [-10, 14, 47, 60, 79, 118, 124, 143, 146, 170, 176, 178, 192, 227, 233, 233, 234, 269, 271, 291, 299, 328, 352, 376, 408, 410, 411, 457, 738, 764, 787, 883, 894, 949, 950, 1006]}, "(0, 0, ζ)": {"ζ = 0": [0, 0, 0, 20, 20, 42, 91, 99, 99, 141, 141, 163, 190, 190, 217, 217, 217, 304, 304, 304, 346, 346, 395, 407, 407, 420, 420, 430, 732, 732, 759, 759, 943, 955, 980, 988], "ζ = 1/4*": [-26, -26, 38, 38, 42, 56, 91, 101, 101, 144, 144, 150, 176, 176, 220, 226, 226, 302, 304, 304, 346, 346, 391, 409, 409, 419, 419, 433, 733, 733, 759, 759, 942, 958, 976, 990], "ζ = 1/2": [-40, -40, 43, 55, 55, 90, 92, 101, 101, 129, 150, 150, 163, 163, 223, 232, 232, 300, 304, 304, 346, 346, 388, 411, 411, 416, 416, 436, 734, 734, 758, 758, 942, 963, 970, 991]}}, "density_of_states": {"bin_width_cm-1": 100, "percent_of_modes": [12, 25, 15, 13, 11, 0, 0, 9, 3, 9, 1], "percent_imaginary": 1.8}, "mean_frequency_cm-1": null, "zero_point_energy_meV_per_atom": null, "vibrational_entropy_J_per_K_mol_atoms": null, "isochoric_heat_capacity_J_per_K_mol_atoms": null}, "ground_state": {"method": "r²SCAN", "program": "our DFT code", "energy_above_hull_meV_per_atom": 0, "magnetic_order": "none"}, "notes_on_the_results": {"notes": ["There are imaginary modes at 3 of the 4 wavevectors that were calculated. The lowest calculated mode is 40i cm⁻¹ at A. It has 65% of its kinetic energy on Ba and 32% on O, and moves the atoms mostly perpendicular to c. Ba moves furthest. So the crystal would distort at 0 K, unless zero-point motion prevents it. Heat can make such a structure stable, which harmonic phonons can't show.", "The sums over the modes don't count as values, since they need every mode to be real. With every imaginary mode, which is 1.8% of all, taken as a real one of the same size, the sums over the zone give a mean frequency of 367 cm⁻¹, a zero-point energy of 68.2 meV per atom, and at 298 K an entropy of 24.2 and a heat capacity of 18.8 J/(K·mol of atoms). The lowest gap in the spectrum runs from 460 to 732 cm⁻¹."]}, "run_times": {"this_property": ["Our DFT code, r²SCAN single point (12 atoms, 144 k-points): 13 s on 4 vCPUs (AMD EPYC).", "Our DFT code, r²SCAN single point, 41 runs: from 8 s (12 atoms, 144 k-points) to 23 s (24 atoms, 72 k-points) on 16 vCPUs (AMD EPYC), summing to 9.6 min.", "Our DFT code, r²SCAN DFPT permittivity and Born charges with their ground state (12 atoms, 4×4×4 k-mesh, further k-points of its own for the field's response): 9 s on 16 vCPUs (AMD EPYC).", "phonopy, phonon spectrum and thermal properties from given force constants (12 atoms): 8 s on 4 vCPUs (Intel Xeon).", "phonopy, phonon density of states from given force constants (12 atoms): 5 s on 4 vCPUs (Intel Xeon).", "phonopy, phonon dispersion from given force constants (12 atoms): 1 s on 4 vCPUs (Intel Xeon).", "Together these used 2.6 vCPU-hours."]}}